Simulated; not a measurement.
{"formula": "BaSn5", "space_group": "P6/mmm", "property": "relaxed structure and ground state", "method": {"name": "r²SCAN", "program": "VASP 6.6.1", "in_general": "The crystal is relaxed with density functional theory in VASP, a plane-wave PAW code, using r²SCAN, a meta-GGA functional, with spin. DFT starts from a learned potential's guess (PET-MAD or PET-OMat) where that lies near the starting structure, and from the starting structure too where the guess goes far. A few collinear magnetic orders are tried wherever a moment survives, and the relaxation keeps the starting symmetry unless such an order lowers it. All this is at 0 K, for perfectly ordered crystals, without zero-point energy, spin–orbit coupling, a Hubbard U or long-range dispersion forces. VASP gives the energies, forces and stresses, and our own optimiser moves the atoms and the cell, with the stress corrected for the finite cutoff.", "caveats": ["Grey tin, the reference for Sn, really lies about 0.02 eV per atom below white tin, the metal (Mehl et al., arXiv:2010.07168), and r²SCAN makes that 0.13. So a metal's formation energy can be about 0.1 eV too high for each Sn atom, as our fit to measured intermetallics also finds, with a wide scatter. That changes its energy above competing phases only as far as elemental Sn is one of those competing phases."]}, "notes": ["Grey tin, the reference for Sn, really lies about 0.02 eV per atom below white tin, the metal (Mehl et al., arXiv:2010.07168), and r²SCAN makes that 0.13. So a metal's formation energy can be about 0.1 eV too high for each Sn atom, as our fit to measured intermetallics also finds, with a wide scatter. That changes its energy above competing phases only as far as elemental Sn is one of those competing phases."], "structure": {"cell": {"a": 5.414, "c": 7.216}, "sites": [["Ba", "1a", 0, 0, 0], ["Sn", "1b", 0, 0, 0.5], ["Sn", "4h", "1/3", "2/3", 0.2946]], "relaxed_in": "r²SCAN", "starting_structure": "a calculated one from the Materials Project", "before_relaxation": {"space_group": "P6/mmm", "cell": {"a": 5.387, "c": 7.313}, "sites": [["Ba", "1a", 0, 0, 0], ["Sn", "1b", 0, 0, 0.5], ["Sn", "4h", "1/3", "2/3", 0.296]]}}, "values": {"volume_Å3_per_atom": 30.53, "density_g_per_cm3": 6.63, "formation_energy_eV_per_atom": -0.27, "cohesive_energy_eV_per_atom": 3.29, "band_gap_eV": 0.0, "magnetic_order": "none"}, "notes_on_the_results": {"notes": ["Relaxed BaSn₅: space group P6/mmm, 6 atoms in the primitive cell, 30.53 Å³ per atom, 6.63 g/cm³", "Neighbours: Ba has 14 Sn (2 at 3.61 and 12 at 3.78 Å). Sn1 has 12 Sn at 3.46 Å and 2 Ba at 3.61 Å. Sn2 has 7 Sn (1 at 2.96, 3 at 3.13 and 3 at 3.46 Å) and 3 Ba at 3.78 Å.", "Formation energy: −0.270 eV per atom, from bcc Ba (space group Im-3m) and grey Sn (space group Fd-3m).", "Magnetism: no moments survive from a start with parallel spins.", "Band gap (r²SCAN): none, so it is a metal. The density of states at the Fermi level, averaged over about 0.1 eV, is 0.50 per eV per atom."]}, "run_times": {"this_calculation": ["VASP, r²SCAN single point, 2 runs (6 atoms): 2.3 min (48 k-points, spin-polarised, light settings) and 3.8 min (384 k-points) on 4 vCPUs (AMD EPYC).", "The learned potential PET-OMat, finite-difference Hessian to precondition DFT's relaxation, 2 runs (6 atoms): 11 to 12 s each on 4 vCPUs (AMD EPYC).", "VASP, r²SCAN relaxation (6 atoms, 144 k-points, 4 steps): 7.8 min on 4 vCPUs (AMD EPYC).", "VASP, r²SCAN relaxation (6 atoms, 384 k-points, 4 steps): 5.0 min on 16 vCPUs (Intel Xeon).", "VASP, r²SCAN single point with band energies (6 atoms, 384 k-points, bands at 78 k-points): 2.4 min on 16 vCPUs (AMD EPYC).", "Together these used 2.9 vCPU-hours."]}}